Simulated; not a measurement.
{"formula": "SrPd2As2", "space_group": "I4/mmm", "property": "band gap", "method": {"name": "HSE06, without phonons or spin–orbit coupling", "program": "dft", "known_error": "In our tests HSE06 closed several narrow gaps, of up to 0.3 eV, and an optical one of 0.75 eV. A zero can also be false where the real crystal has a lower symmetry."}, "notes": ["The remaining notes are on the crystal's structure and ground state.", "A crystal with this formula and space group has been made, but this one began from another, predicted structure, and needn't have the same arrangement of atoms."], "caution": "The crystal's structure or ground state is in some doubt; see the notes after the results.", "values": {"band_gap_eV": 0.0}, "measured": ["Measured: band gap 0 eV (ThCr2Si2 type, collapsed tetragonal, a metal, no gap).", "Measured: band gap 0 eV (a metal, no gap)."], "structure": {"cell": {"a": 4.72, "c": 9.391}, "sites": [["Sr", "2a", 0, 0, 0], ["Pd", "4e", 0, 0, 0.349], ["As", "4d", 0, 0.5, 0.25]], "relaxed_in": "r²SCAN", "starting_structure": "a calculated one from the Alexandria database"}, "ground_state": {"method": "r²SCAN", "program": "dft", "energy_above_hull_meV_per_atom": 106, "band_gap_eV": 0.0, "magnetic_order": "none"}, "notes_on_the_results": {"notes": ["The remaining notes are on the crystal's structure and ground state.", "Another structure of this formula, one from the Materials Project in space group I4/mmm too but with its atoms arranged differently, lies 106 meV per atom below the crystal."]}, "run_times": {"this_property": ["HSE06 single point with band energies (5 atoms, 147 k-points, bands at 9 k-points): 16 s on 16 vCPUs (AMD EPYC)."]}}